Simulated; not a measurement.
{"formula": "Ca3MnGa3Ge2", "space_group": "P-62m", "property": "electric field gradients and quadrupole couplings", "method": {"name": "r²SCAN", "program": "dft", "known_error": "In our tests on 74 crystals, none a known magnet or with a U, 83 quadrupole couplings lay typically 10% from the measured ones, but small ones can be far off, and in four salts with nearly degenerate d orbitals Fe's Mössbauer splittings were mostly 1.6 to 3 times too large."}, "notes": ["The gradients are for atoms at rest. Vzz is the tensor's principal value of largest size. A coupling is the size of eQVzz/h, for the isotope's tabulated quadrupole moment Q (Stone, IAEA, INDC(NDS)-0833, 2021).", "The gradients are those of the magnetic state, whose order, uneven filling of the orbitals or slight distortion can give a site a gradient or an asymmetry that the structure's symmetry forbids. Where it makes a site's atoms differ, the largest is given. An NQR line leaves out the hyperfine field of that order, which would split it.", "The remaining notes are on the crystal's structure and ground state.", "r²SCAN can give a metal moments that are too large, or that the real one lacks, and can choose the wrong order."], "caution": "Some of these results are doubtful; see the notes after them.", "structure": {"cell": {"a": 7.046, "c": 4.343}, "sites": [["Ca", "3f", 0.4284, 0, 0], ["Mn", "1a", 0, 0, 0], ["Ga", "3g", 0.7609, 0, 0.5], ["Ge", "2d", "1/3", "2/3", 0.5]], "relaxed_in": "r²SCAN", "starting_structure": "a calculated one from the Alexandria database"}, "values": {"sites": {"Ca": {"Vzz_1e21_V_per_m2": 1.58, "asymmetry": 0.71, "isotope": "43Ca", "quadrupole_coupling_size_MHz": 1.56, "highest_NQR_line_MHz": 0.316}, "Mn": {"Vzz_1e21_V_per_m2": -3.67, "asymmetry": 0.29, "isotope": "55Mn", "quadrupole_coupling_size_MHz": 29.3, "highest_NQR_line_MHz": 8.64}, "Ga": {"Vzz_1e21_V_per_m2": -7.82, "asymmetry": 0.32, "Vzz_axis": "along c", "isotope": "69Ga", "quadrupole_coupling_size_MHz": 32.3, "highest_NQR_line_MHz": 16.4}, "Ge": {"Vzz_1e21_V_per_m2": -15.3, "asymmetry": 0.05, "isotope": "73Ge", "quadrupole_coupling_size_MHz": 72.6, "highest_NQR_line_MHz": 12.1}}}, "ground_state": {"method": "r²SCAN", "program": "dft", "energy_above_hull_meV_per_atom": 106, "magnetic_order": "antiferromagnetic"}, "notes_on_the_results": {"notes": ["By Löwdin's projections, Ga's p orbital along the axis of Vzz holds 1.00 electrons, and the two across it 0.68 each on average. These counts move charge from anions to cations, so they compare only between sites with like neighbours, and to about 0.03 electron. In our tests such counts followed large changes of a gradient, but not always those of about 10%.", "At Ca, Mn and Ge, a coarser mesh of k-points may change the gradient by up to a quarter, or by 0.04 × 10²¹ V/m² where it is small.", "The remaining notes are on the crystal's structure and ground state.", "A non-collinear magnetic order, of which none was calculated, is likely to be lower.", "In its magnetic order, a distortion shifts atoms by up to 0.01 Å, which is averaged out in the structure that is given."]}, "run_times": {"this_property": ["r²SCAN single point with electric field gradients, 2 runs (18 atoms, spin-polarised): 28 s (240 k-points) and 85 s (576 k-points) on 16 vCPUs (AMD EPYC).", "r²SCAN single point (18 atoms, 288 k-points, spin-polarised): 55 s on 16 vCPUs (AMD EPYC).", "Together these used 45 vCPU-minutes."]}}